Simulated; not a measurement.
{"material": "amorphous SiO₂/largely crystalline HfO₂ with an oxide layer of Yb", "family": "dipole layers between amorphous silica and largely crystalline hafnia", "design": {"dopant": "Yb", "codopant": null, "share": 50}, "added_cations_1e14_per_cm2": {"Yb": 7.26}, "method": "Learned potentials made this structure. NEP89 quenched the two films, and PET-MAD relaxed them, and then, with every mass set to 25 u, melted the middle of the stack at 5000 K, held it at 3200 K for 4.5 ps, cooled it to 1400 K in 9 ps and then to 100 K, and relaxed it. r²SCAN in VASP at 420 eV (PAW, Γ point, dipole correction) then relaxed it for up to 12 steps, towards 0.12 eV/Å. Atoms tagged 0 stayed where the potentials put them, and those tagged 2 moved as one body. A threshold shift is the vacuum step of a blank, which is the same stack with a layer of HfO₂, less this stack's. The learned potential is poor for open 4f shells, so it melted Lu in place of Yb, and only the DFT relaxation tells the two apart. There Yb is trivalent, with its 4f electrons held in the core, so their levels are left out of the gap. Our DFT code has no PAW file of Eu, Gd or Yb with 4f in the core, so VASP calculated these cells. The undoped ones are our DFT code's.", "check_against_measurements": "This method missed its check: for six elements, differences between mean shifts were 0.32 V off, where 0.25 was allowed and predicting no change gives 0.44. That supports a large change's direction, and not its size. The other quantities are unchecked. No measured shift was compared for Yb.", "limits": "There is no silicon channel, gate metal or fixed charge, and the layer was put at the interface by hand. The potentials have no explicit long-range electrostatics. PET-MAD's energies favour large dipoles more than r²SCAN's do, so it probably exaggerates differences between layers. The slab's free faces can set its gap. The melt's height is fixed by an assumed volume for each oxide, which the added thickness mostly repeats.", "note": "This is one small glass. Its step scatters from glass to glass by 0.6 to 1.2 V, depending on the layer, so only the mean of many is a prediction. A state's shares are of its weight inside VASP's PAW spheres, and another division would give other shares.", "zero_of_the_shifts": "The blank only adds HfO₂ to HfO₂, which should shift nothing, yet its vacuum step lies 0.26 ± 0.05 V from that of the stack with no layer, for an unknown cause. So the zero of these shifts is unsure by about that much, and those from the blank were mostly more negative than the measured ones.", "threshold_shift_of_all_cells_V": {"mean": -0.272, "standard_error": 0.088, "cells": 127, "mean_from_the_stack_with_no_layer": -0.004}, "r2SCAN": {"vacuum_step_hafnia_less_silica_eV": -1.546, "slab_gap_eV": 3.458, "highest_filled_state_shares": {"O": 0.8, "Si": 0.0, "Hf": 0.01, "Yb": 0.19}, "lowest_empty_state_shares": {"O": 0.14, "Si": 0.0, "Hf": 0.86, "Yb": 0.0}, "threshold_shift_V": 0.084, "largest_force_left_eV_per_angstrom": 0.398, "dopants": {"Yb": {"effective_coordination_number": 5.27, "oxygen_bond_angstrom": 2.186, "share_of_its_oxygens_on_Si": 0.48, "share_of_its_oxygens_on_Hf": 0.48}}, "Si_O_Si_bridges": 41, "oxygens_on_one_Si": 14, "O_O_bonds": 0}, "structure_from_the_learned_potentials": {"cell_angstrom": [10.5, 10.5, 29.0], "elements": "O Si O O O O O O O O O O O Si Si Si O O Si Si O O O O Si Si O Si Si O Si O Si O O O O Si O Si Si O O O Si O O O O O Si O O O O O O O Si O Si O Si O O Si Si Si Si O O O Hf O O Hf Hf O O O O O O O O O O O O Hf O O O Hf O Hf O O O O O O Hf O Hf O O Hf Hf Hf O O Hf O O O Hf Hf O O O O Hf O Hf Hf O Hf O Hf O Hf O O Hf Hf O O O Hf O O O Hf O O O Yb Yb O O O Yb Yb Yb O O Yb O Yb Yb O O O", "tags": "01100111000100001100110111110001100100111000001010010110000111100011001111121122222111212221111211212221112211212222112211212122112221122211121211111111111111111111", "positions_angstrom": [[9.02, 7.674, 6.109], [9.062, 8.739, 12.105], [4.087, 8.365, 9.657], [6.569, 7.898, 8.719], [5.704, 0.952, 7.76], [1.879, 1.456, 12.979], [4.192, 6.139, 12.592], [2.379, 1.462, 10.155], [7.184, 9.766, 6.171], [5.627, 4.313, 5.543], [6.888, 3.154, 7.427], [1.364, 3.517, 11.487], [9.786, 10.264, 6.068], [10.114, 6.482, 6.447], [3.222, 9.884, 6.389], [6.782, 3.162, 5.799], [0.162, 8.556, 11.996], [8.074, 1.604, 16.181], [4.653, 4.762, 6.808], [9.652, 3.538, 6.083], [5.725, 6.171, 10.517], [0.166, 5.887, 12.151], [3.261, 10.345, 7.941], [5.689, 2.669, 9.815], [5.608, 5.563, 12.099], [2.528, 8.071, 9.574], [1.709, 9.453, 9.687], [1.079, 7.233, 12.091], [9.175, 4.836, 8.705], [6.327, 1.685, 5.309], [5.993, 0.391, 6.236], [6.988, 10.177, 10.07], [2.771, 8.753, 13.811], [0.166, 2.249, 5.942], [3.303, 5.57, 6.384], [9.447, 3.816, 12.807], [5.41, 5.811, 7.774], [2.508, 6.942, 6.801], [6.122, 9.303, 12.416], [5.464, 2.65, 11.418], [7.705, 8.869, 9.397], [2.224, 7.022, 8.393], [3.272, 8.268, 6.308], [9.987, 6.098, 8.039], [8.67, 9.215, 6.599], [1.891, 0.118, 5.768], [8.442, 8.148, 10.685], [4.352, 3.371, 7.645], [6.343, 1.421, 11.997], [10.084, 5.055, 5.636], [0.534, 0.724, 6.471], [9.781, 4.399, 10.15], [1.067, 7.062, 6.089], [0.675, 2.66, 15.609], [6.661, 6.4, 12.998], [8.748, 9.251, 8.221], [8.274, 3.358, 5.227], [9.363, 3.619, 7.666], [5.638, 2.512, 8.234], [3.908, 2.612, 11.807], [6.967, 10.476, 11.679], [6.039, 4.015, 12.048], [10.444, 4.286, 11.632], [4.597, 10.316, 5.669], [0.81, 0.624, 8.1], [6.348, 6.304, 8.974], [2.345, 2.212, 11.629], [7.171, 0.445, 16.755], [2.168, 0.381, 8.99], [7.698, 5.417, 8.969], [8.514, 10.286, 12.22], [2.143, 7.174, 10.905], [0.928, 8.876, 16.768], [6.008, 6.417, 18.754], [4.128, 0.668, 19.645], [2.137, 0.647, 23.34], [2.341, 10.037, 19.681], [9.681, 3.867, 17.577], [3.886, 7.046, 23.772], [3.886, 9.853, 23.712], [7.385, 9.855, 23.72], [7.388, 1.796, 23.77], [3.887, 4.604, 23.718], [7.467, 8.638, 19.999], [7.377, 3.802, 20.056], [4.224, 4.418, 15.108], [9.127, 4.65, 21.764], [2.129, 3.583, 17.896], [9.136, 7.372, 21.956], [9.136, 0.65, 23.342], [5.635, 9.898, 21.759], [2.694, 8.998, 17.807], [1.819, 9.531, 14.885], [5.83, 10.181, 19.637], [1.929, 1.176, 18.703], [2.137, 5.898, 23.344], [5.422, 3.76, 17.88], [9.642, 1.43, 18.872], [9.126, 9.899, 21.758], [9.686, 7.977, 17.202], [7.385, 4.606, 23.726], [5.636, 4.65, 21.763], [5.638, 0.648, 23.344], [7.308, 0.823, 20.116], [5.526, 4.645, 19.632], [3.878, 8.642, 20.14], [3.886, 1.794, 23.77], [0.388, 3.234, 22.244], [0.522, 2.176, 17.714], [2.07, 4.57, 19.618], [2.134, 4.646, 21.762], [0.39, 3.421, 20.143], [3.889, 8.484, 22.241], [2.138, 2.119, 21.953], [5.637, 7.371, 21.959], [2.134, 9.894, 21.757], [4.156, 7.361, 18.472], [9.198, 4.432, 19.524], [0.384, 9.854, 23.71], [0.388, 7.046, 23.77], [4.142, 8.369, 14.64], [0.599, 5.772, 19.014], [0.387, 8.483, 22.24], [3.135, 9.393, 12.43], [7.387, 3.239, 22.247], [8.959, 10.317, 19.653], [7.388, 7.048, 23.773], [3.888, 3.235, 22.244], [0.402, 9.322, 19.812], [10.286, 5.995, 17.11], [0.388, 1.795, 23.769], [9.135, 5.9, 23.347], [5.639, 2.122, 21.958], [5.546, 8.81, 18.011], [7.51, 7.726, 17.975], [5.638, 5.899, 23.348], [9.137, 2.123, 21.956], [0.386, 4.604, 23.715], [8.573, 6.046, 18.463], [1.764, 1.18, 14.963], [3.898, 3.38, 20.097], [2.137, 7.368, 21.955], [7.966, 9.886, 17.77], [7.386, 8.488, 22.244], [3.393, 1.157, 16.067], [7.437, 4.44, 14.94], [1.902, 7.342, 13.52], [9.068, 3.239, 15.348], [6.663, 8.249, 14.326], [5.781, 0.834, 17.592], [7.017, 7.133, 16.116], [9.926, 5.351, 15.286], [3.08, 6.029, 15.013], [4.482, 9.84, 16.374], [5.828, 5.027, 16.198], [3.654, 5.842, 19.618], [8.645, 7.957, 13.464], [8.62, 5.675, 13.666], [1.452, 6.945, 16.347], [4.559, 8.093, 11.581], [3.906, 2.21, 18.108], [0.557, 0.348, 16.547], [4.218, 6.619, 16.664], [6.488, 10.022, 15.544]]}, "structure_after_r2SCAN": {"cell_angstrom": [10.5, 10.5, 29.0], "elements": "O Si O O O O O O O O O O O Si Si Si O O Si Si O O O O Si Si O Si Si O Si O Si O O O O Si O Si Si O O O Si O O O O O Si O O O O O O O Si O Si O Si O O Si Si Si Si O O O Hf O O Hf Hf O O O O O O O O O O O O Hf O O O Hf O Hf O O O O O O Hf O Hf O O Hf Hf Hf O O Hf O O O Hf Hf O O O O Hf O Hf Hf O Hf O Hf O Hf O O Hf Hf O O O Hf O O O Hf O O O Yb Yb O O O Yb Yb Yb O O Yb O Yb Yb O O O", "tags": "01100111000100001100110111110001100100111000001010010110000111100011001111121122222111212221111211212221112211212222112211212122112221122211121211111111111111111111", "positions_angstrom": [[9.02, 7.674, 6.109], [9.208, 8.751, 12.005], [4.142, 8.398, 9.574], [6.569, 7.898, 8.719], [5.704, 0.952, 7.76], [1.9, 1.411, 12.86], [4.362, 6.138, 12.648], [2.434, 1.492, 10.096], [7.184, 9.766, 6.171], [5.627, 4.313, 5.543], [6.888, 3.154, 7.427], [1.526, 3.576, 11.402], [9.786, 10.264, 6.068], [10.114, 6.482, 6.447], [3.222, 9.884, 6.389], [6.782, 3.162, 5.799], [0.312, 8.561, 11.934], [8.599, 1.498, 15.839], [4.653, 4.762, 6.808], [9.652, 3.538, 6.083], [5.742, 6.158, 10.513], [0.307, 5.915, 12.063], [3.261, 10.345, 7.941], [5.715, 2.638, 9.809], [5.749, 5.517, 12.097], [2.586, 8.088, 9.542], [1.735, 9.45, 9.693], [1.24, 7.249, 12.072], [9.175, 4.836, 8.705], [6.327, 1.685, 5.309], [5.993, 0.391, 6.236], [7.03, 10.186, 10.023], [3.001, 8.706, 13.763], [0.166, 2.249, 5.942], [3.303, 5.57, 6.384], [9.69, 3.804, 12.794], [5.41, 5.811, 7.774], [2.508, 6.942, 6.801], [6.264, 9.242, 12.316], [5.538, 2.604, 11.414], [7.722, 8.857, 9.384], [2.224, 7.022, 8.393], [3.272, 8.268, 6.308], [9.987, 6.098, 8.039], [8.67, 9.215, 6.599], [1.891, 0.118, 5.768], [8.534, 8.141, 10.623], [4.352, 3.371, 7.645], [6.434, 1.386, 11.986], [10.084, 5.055, 5.636], [0.534, 0.724, 6.471], [9.827, 4.403, 10.133], [1.067, 7.062, 6.089], [1.173, 2.627, 15.472], [6.892, 6.273, 12.937], [8.748, 9.251, 8.221], [8.274, 3.358, 5.227], [9.363, 3.619, 7.666], [5.638, 2.512, 8.234], [3.99, 2.539, 11.817], [7.082, 10.461, 11.632], [6.125, 3.971, 11.999], [10.592, 4.313, 11.567], [4.597, 10.316, 5.669], [0.81, 0.624, 8.1], [6.348, 6.304, 8.974], [2.423, 2.215, 11.57], [7.652, 0.382, 16.427], [2.168, 0.381, 8.99], [7.698, 5.417, 8.969], [8.655, 10.297, 12.095], [2.323, 7.181, 10.898], [1.32, 8.893, 16.903], [6.51, 6.31, 18.372], [4.724, 0.599, 19.324], [2.711, 0.485, 22.984], [3.014, 10.038, 19.35], [10.214, 3.829, 17.316], [4.46, 6.883, 23.416], [4.46, 9.69, 23.356], [7.959, 9.692, 23.364], [7.962, 1.634, 23.414], [4.46, 4.441, 23.361], [8.014, 8.528, 19.673], [7.907, 3.694, 19.748], [4.637, 4.325, 14.882], [9.7, 4.488, 21.408], [2.685, 3.599, 17.59], [9.709, 7.209, 21.6], [9.71, 0.487, 22.986], [6.209, 9.736, 21.402], [3.357, 9.04, 17.535], [2.152, 9.478, 14.892], [6.387, 10.045, 19.29], [2.502, 1.207, 18.504], [2.711, 5.735, 22.988], [5.961, 3.666, 17.601], [10.089, 1.478, 18.67], [9.699, 9.736, 21.402], [10.069, 7.888, 16.931], [7.958, 4.443, 23.37], [6.209, 4.487, 21.407], [6.212, 0.486, 22.988], [7.828, 0.707, 19.842], [6.073, 4.571, 19.315], [4.496, 8.56, 19.817], [4.46, 1.631, 23.414], [0.961, 3.072, 21.888], [1.048, 2.185, 17.555], [2.609, 4.544, 19.307], [2.708, 4.483, 21.406], [0.984, 3.292, 19.795], [4.462, 8.321, 21.885], [2.711, 1.957, 21.596], [6.21, 7.208, 21.603], [2.708, 9.732, 21.401], [4.686, 7.295, 18.11], [9.732, 4.32, 19.229], [0.958, 9.691, 23.354], [0.961, 6.883, 23.414], [4.462, 8.378, 14.445], [1.045, 5.686, 18.868], [0.961, 8.32, 21.884], [3.26, 9.383, 12.368], [7.96, 3.077, 21.891], [9.454, 10.308, 19.298], [7.962, 6.885, 23.416], [4.461, 3.072, 21.888], [1.029, 9.31, 18.938], [10.784, 5.956, 16.913], [0.962, 1.632, 23.413], [9.709, 5.738, 22.991], [6.213, 1.959, 21.602], [6.099, 8.713, 17.667], [8.036, 7.616, 17.663], [6.211, 5.736, 22.992], [9.71, 1.96, 21.6], [0.959, 4.442, 23.359], [9.065, 5.952, 18.244], [2.125, 1.079, 14.829], [4.453, 3.308, 19.778], [2.71, 7.206, 21.598], [8.448, 9.861, 17.497], [7.96, 8.326, 21.888], [3.824, 1.149, 15.811], [7.928, 4.331, 14.872], [2.081, 7.319, 13.492], [9.596, 3.18, 15.08], [6.792, 8.123, 14.168], [6.28, 0.782, 17.289], [7.577, 6.984, 15.803], [10.478, 5.353, 15.079], [3.43, 5.889, 14.824], [4.884, 9.853, 16.13], [6.266, 4.956, 15.949], [4.194, 5.788, 19.282], [8.789, 7.97, 13.348], [8.913, 5.744, 13.696], [1.969, 6.958, 16.44], [4.66, 8.062, 11.481], [4.438, 2.184, 17.792], [0.995, 0.355, 16.468], [4.736, 6.577, 16.305], [6.922, 9.946, 15.274]]}, "run_times": ["melt and quench of 2 cells with the learned potential PET-MAD, 64 runs (164 atoms): 2,050 to 5,884 s each on 4 vCPUs (AMD EPYC, Intel Xeon).", "r²SCAN relaxation in VASP, 128 runs (164 atoms): 921 to 14,231 s each on 16 vCPUs (AMD EPYC, Intel Xeon).", "HSE06 single point in VASP, 4 runs (164 atoms): 1,206 to 1,840 s each on 16 vCPUs (AMD EPYC)."]}